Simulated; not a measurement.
{"formula": "NaNd2RuO6", "space_group": "P2_1/c", "property": "band gap", "method": {"name": "HSE06, without phonons or spin–orbit coupling", "program": "our DFT code", "known_error": "In our one test on a magnet of a 4d or 5d metal HSE06's gap was about 2 eV wider than the measured one, and in 44 magnetic insulators of 3d metals it missed by 0.7 eV on average."}, "notes": ["Real 4f levels can lie within the gap, and absorb light below it.", "Excitations within a partly filled d shell can absorb light far below this gap.", "Coordinates of k are in the reciprocal axes of the conventional cell.", "The remaining notes are on the crystal's structure and ground state.", "Nd is calculated as trivalent, with its 4f electrons held in the core, so their moment and levels are left out. Its PAW file is pslibrary's, regenerated with an added f projector that was set by agreement with VASP.", "r²SCAN can choose the wrong magnetic order, or give one to a crystal that really has none."], "caution": "The crystal's structure or ground state is in some doubt; see the notes after the results.", "values": {"band_gap_eV": 2.77, "gap_type": "indirect", "valence_top_at": "zone-boundary point k = (0.5, 0.5, 0)", "conduction_bottom_at": "zone-boundary point k = (0, 0, 0.5)", "least_direct_gap_eV": 2.87, "least_direct_gap_at": "zone-boundary point k = (0.5, 0.5, 0)"}, "structure": {"cell": {"a": 5.501, "b": 5.923, "c": 9.564, "beta": 124.15}, "sites": [["Na", "2a", 0, 0, 0], ["Nd", "4e", 0.2266, 0.0725, 0.7472], ["Ru", "2d", 0.5, 0, 0.5], ["O", "4e", 0.1579, 0.1733, 0.4493], ["O", "4e", 0.2689, 0.7193, 0.4342], ["O", "4e", 0.3844, 0.0463, 0.2686]], "relaxed_in": "r²SCAN", "starting_structure": "a measured one from the Crystallography Open Database"}, "ground_state": {"method": "r²SCAN", "program": "our DFT code", "energy_above_hull_meV_per_atom": 0, "band_gap_eV": 1.48, "magnetic_order_without_4f_moments": "antiferromagnetic"}, "notes_on_the_results": {"notes": ["The remaining notes are on the crystal's structure and ground state.", "The ground state leaves out spin–orbit coupling, which is strong on Ru, and can change or remove the moments, and with them the order and any gap."]}, "run_times": {"this_property": ["Our DFT code, HSE06 single point with band energies (20 atoms, 36 k-points, bands at 7 k-points, spin-polarised): 9.9 min on 16 vCPUs (AMD EPYC)."]}}